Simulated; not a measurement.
{"formula": "ZrMn6Ge6", "space_group": "Immm", "property": "a calculation that gave no result", "of": {"calculation": "magnetocrystalline anisotropy", "settings": {"functional": "r2SCAN", "self-consistent": false}}, "method": {"name": "magnetocrystalline anisotropy, for the crystal as relaxed in r²SCAN", "program": "dft"}, "notes": ["The remaining notes are on the crystal's structure and ground state.", "r²SCAN can give a metal moments that are too large, or that the real one lacks, and can choose the wrong order."], "caution": "The crystal's structure or ground state is in some doubt; see the notes after the results.", "structure": {"cell": {"a": 5.135, "b": 8.124, "c": 8.868}, "sites": [["Zr", "2a", 0, 0, 0], ["Mn", "4h", 0, 0.2448, 0.5], ["Mn", "8k", 0.25, 0.25, 0.25], ["Ge", "4g", 0, 0.3398, 0], ["Ge", "4i", 0, 0, 0.3311], ["Ge", "4j", 0.5, 0, 0.1607]], "relaxed_in": "r²SCAN", "starting_structure": "a calculated one from the Alexandria database"}, "ground_state": {"method": "r²SCAN", "program": "dft", "energy_above_hull_meV_per_atom": 21, "magnetic_order": "ferromagnetic"}, "notes_on_the_results": {"notes": ["The anisotropy is not settled, since the spins' response to spin–orbit coupling comes out unstable. An unstable response may be the method's fault, or the calculated collinear order may be no minimum.", "The remaining notes are on the crystal's structure and ground state.", "Another structure of this formula, a measured one (COD 1521308) in space group P6/mmm, lies 17 meV per atom below the crystal."]}, "run_times": {"this_calculation": ["r²SCAN single point with force-theorem magnetic anisotropy, stopped by an error, 3 runs (13 atoms, 300 k-points, spin-polarised): 78 s to 3.5 min each on 16 vCPUs (Intel Xeon), summing to 6.3 min."]}}